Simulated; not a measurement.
{"formula": "Ce3Si2", "space_group": "P4/mbm", "property": "orbital make-up of the electronic states", "method": {"name": "r²SCAN, with Löwdin's projections of the states", "program": "our DFT code", "known_error": "In our tests on 61 crystals, our DFT code and VASP agreed within 0.05 eV on a centre and 1 point on a share nine times in ten, but another choice of orbitals often changes a share by 10 to 60% of itself, and typically moves a centre by 0.1 eV, or by 0.3 for an early metal's d and 0.7 for a metal's p."}, "notes": ["Our DFT code projects the states on free atoms' orbitals, made orthogonal by Löwdin's method, and our own script averages over energy, so counts and shares are approximate.", "A shell's centre is the mean energy of the middle 80% of its filled states, over all its element's atoms, and its marks are the means around their 10% and 90% points. Its count includes its share of the bonds, so a formally empty shell has one too.", "Energies are from the Fermi level, and states are counted down to −12 eV, or −17 for Ce 5d and Si 3p. A shell may have gaps between its marks, so its centre is a mean and needn't be a level. Weight in a distant band can pull a mark far out, and the centre too.", "Densities of states are of both spins, and are converged to about 5%, except beside narrow peaks and in dips. Those at the Fermi level are averaged over about 0.1 eV, so beside a steep edge they take in its tail.", "The rest of the states lies in shells that aren't named, such as most elements' outer s, or in no orbital, as between the atoms. Most metals' empty p shells aren't projected on, so their neighbours' counts and shares take in part of that weight.", "The d shell of Ce is wide enough to take in part of the neighbours' states, so its weight in the filled states and at the Fermi level can be too high.", "These states are calculated without spin–orbit coupling, which would split Ce 4f.", "The remaining notes are on the crystal's structure and ground state.", "r²SCAN leaves the 4f electron of trivalent Ce at the Fermi level, which can make an insulator a metal. A partly filled 4f shell has several states in r²SCAN, and a calculation can end in one that is up to 0.1 eV per atom above the lowest.", "r²SCAN can give a metal moments that are too large, or that the real one lacks, and can choose the wrong order."], "caution": "The crystal's structure or ground state is in some doubt; see the notes after the results.", "structure": {"cell": {"a": 7.793, "c": 4.241}, "sites": [["Ce", "2a", 0, 0, 0], ["Ce", "4h", 0.178, 0.678, 0.5], ["Si", "4g", 0.3893, 0.8893, 0]], "relaxed_in": "r²SCAN", "starting_structure": "a calculated one from the Materials Project"}, "values": {"filled_shells": {"Ce 5d": {"electrons_per_atom": 2.3, "centre_eV": -1.58, "lower_mark_eV": -5.3, "upper_mark_eV": -0.3}, "Ce 4f": {"electrons_per_atom": 1.1, "centre_eV": -0.38, "lower_mark_eV": -1.4, "upper_mark_eV": -0.1}, "Si 3p": {"electrons_per_atom": 2.8, "centre_eV": -2.03, "lower_mark_eV": -4.1, "upper_mark_eV": -0.8}}, "states_at_the_fermi_level_per_eV_per_atom": 1.16, "mean_states_per_eV_per_atom_in_ranges_from_the_fermi_level": {"−1.5 to 0 eV": 1.21, "−0.3 to 0 eV": 1.71, "0 to 0.3 eV": 1.44, "0 to 1.5 eV": 4.02}, "shares_at_the_fermi_level_percent": {"Ce 4f": 60, "Ce 5d": 32, "Si 3p": 4, "the rest": 4}, "states_at_the_fermi_level_per_eV_per_atom_of_its_element": {"Ce 5d": 0.61, "Ce 4f": 1.17, "Si 3p": 0.12}}, "ground_state": {"method": "r²SCAN", "program": "our DFT code", "energy_above_hull_meV_per_atom": 17, "magnetic_order": "ferrimagnetic", "kind_of_order_is_decided_in_this_method": false}, "notes_on_the_results": {"notes": ["Within 1.5 eV of the Fermi level the density of states, per eV and atom and averaged over about 0.1 eV, is highest (7.77) at +1.45 eV. Within 1.5 eV of the Fermi level it is lowest (0.89) at −1.00 eV.", "The remaining notes are on the crystal's structure and ground state.", "The magnetic order is undecided, since the lowest states are too close to rank with confidence.", "In its magnetic order, a distortion strains the crystal by up to 0.3% and shifts atoms by up to 0.02 Å, which is averaged out in the structure that is given."]}, "run_times": {"this_property": ["Our DFT code, r²SCAN single point with density of states (20 atoms, 144 k-points, 576-point k-mesh for the density of states, spin-polarised): 10 min on 16 vCPUs (AMD EPYC)."]}}